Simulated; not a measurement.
{"reaction": "[Zr(C₄H₃O₆)(OH)(H₂O)₄] ⇌ [Zr(C₄H₃O₆)(OH)₂(H₂O)₂]⁻ + H₂O + H⁺", "what": "Loss of a proton from Zr(IV) with 1 × L-tartrate, at a net charge of 0", "ligand": {"name": "L-tartrate", "as_a_neutral_molecule": "C₄H₆O₆", "SMILES_without_its_movable_protons,_and_with_its_donors_numbered": "[O-:2]C(=[O:3])[C@H]([O-:1])[C@@H]([O-:6])C([O-:4])=[O:5]"}, "about": "An equilibrium in water at 25 °C and infinite dilution, of the sort that decides what wet etches, cleans and polishes dissolve and keep in solution. A complex here has one central atom, and is given in its lowest form found, with whatever number of bound waters that has. Ions and ligands are crossed to fill series, so many of these species would really precipitate, polymerise or react further, or form too slowly to be seen, and none of that is considered.", "series": ["Loss of a proton from M(IV) with 1 × L-tartrate, at a net charge of 0", "Loss of a proton from Zr(IV) with 1 × L, at a net charge of 0", "Loss of a proton from Zr(IV) with n × L-tartrate, at a net charge of 0", "Loss of a proton from Zr(IV) with 1 × L-tartrate, at a net charge of q"], "method": {"solvent": "There are two models of the water, both inside a continuum. The fuller one gives each solute 12 explicit outer waters, beyond any that are bound to its centre. The other has no outer waters. The continuum has no hydrogen bonds, and hydrates small or highly charged ions too weakly, so without outer waters a reaction that neutralises charge is often too favourable by many powers of ten.", "structures": "The learned potential OrbMol-v2, with a cheap continuum and corrections from DFT, searched the number of bound waters, the donors, the protons' places, the shape and the conformation. The lowest forms were then relaxed in B3LYP-D4 by PySCF, in C-PCM water with SMD's radii, with def2-SVP on H to F, def2-TZVP on heavier atoms (less the main groups' f functions), and diffuse functions on N, chalcogens and halogens. They were ranked by their free energy in ωB97M-V, the main method, less 8 kJ/mol for each bound water, which is our estimate of its gain from outer waters. The lowest was given outer waters, as were any close second and any likely form with one or two more bound waters, which may last only among outer ones. The lowest of those was then taken, by that method and the potential's vibrations, or by DFT's own where those were in doubt. It's used in every method. The model with no outer waters uses the form from which that cluster was begun, which needn't be its own lowest. Except under its clusters, a species is described below as it is with no outer waters.", "outer_waters": "The learned potential searched about 250 arrangements of the outer waters on that form, and B3LYP-D4 relaxed the whole of the likeliest cluster in which the solute keeps its protons and ligands. Its vibrations are from one-sided differences of DFT's forces, less the potential's estimate of their anharmonic error. A solute X has the chemical potential of X(H₂O)₁₂, less that of (H₂O)₁₂ at a twelfth of the liquid's concentration. One minimum so stands for the liquid's many arrangements. Bound waters may come off as it relaxes, which leaves more than 12 outer ones, and those further ones are subtracted at water's own chemical potential. The solute's conformation isn't searched again among the waters, so it may keep an inner hydrogen bond that they would really open. A free ligand, or an ion with only water's ligands, usually has the mean of two or three independent searches. Any CCSD(T) value with outer waters is ωB97M-V's, plus what CCSD(T) changes in the reaction without them, in which each proton is for this counted as H₃O⁺ less H₂O. There is none if a species has another form among the waters.", "free_energies": "All methods share the terms for nuclear motion: a rigid rotor with B3LYP-D4's unscaled harmonic vibrations, from differences of its forces, with Grimme's free-rotor entropy for modes under about 100 cm⁻¹. Small imaginary wavenumbers, which waters' nearly free turns often give, count as real. The terms include the spin's multiplicity and the symmetry number, which for a complex and its clusters is that of its donors on the nearest ideal polyhedron, halved if it's chiral and its ligand isn't. A linear complex has the whole molecule's, if that is larger. Other forms, conformers and orbital degeneracy aren't counted. Solutes are at 1 mol/L, and water is the pure liquid.", "stand_ins": "So it searched again, with a closed-shell element standing in for the centre, for the outer waters of [Zr(C₄H₃O₆)(OH)(H₂O)₃], and for the forms and outer waters of [Zr(C₄H₃O₆)(OH)₂(H₂O)₂]⁻. DFT relaxed both results with the real element, and the second was taken if it was clearly lower or a new form.", "energies": "Final energies are single points by PySCF, in the def2-TZVPD basis with density fitting, in SMD's continuum of water at 25 °C, with SMD18's radii for Br and I and at least 2 Å for each metal. Elements past Kr have def2's scalar-relativistic core potentials, and there is no other relativity, no spin–orbit coupling and no counterpoise correction. The second continuum is C-PCM, with 1.2 times the van der Waals radii (1.32 Å for H, and at least 2.4 Å for metals) and no surface tensions. The values in a vacuum are on the same structures. There most ions with two or more negative charges don't bind their last electrons, which only the basis holds in. ", "water": "With outer waters, a water molecule's chemical potential is the step from (H₂O)₁₂ to (H₂O)₁₃, by the means of about 16 searches of each. Without them, it's that of one molecule in the continuum, at 55.34 mol/L.", "protons": "With outer waters, the proton's chemical potential is calculated, as the step from (H₂O)₁₂ to H⁺(H₂O)₁₂. Without them it isn't calculated: its hydration free energy is −1112.5 kJ/mol, which Tissandier and colleagues derived from measurements (as given by Kelly, Cramer and Truhlar, J. Phys. Chem. B 111, 408).", "properties": "Charges, spins and Wiberg's bond orders are of ωB97M-V's orbitals in SMD, in intrinsic atomic orbitals that are built on the free atoms' Hartree–Fock orbitals. The frontier levels are that calculation's too, where the lowest empty one is often a diffuse state, and the dipole is about the centre of mass.", "tests": "Of 464 species that were searched again with twice the starts, 13 came out over 14 kJ/mol lower with outer waters, which is 2.5 powers of ten in a constant, and 13 as much higher. The largest fall was 25 kJ/mol. Of 925 searches of outer waters on ions that had several, 1 ended over 25 kJ/mol above their middle one, or the lower of two. Such a stray is left out, but wouldn't be noticed in a complex with a ligand, which nearly always has only one. In 189 reactions with no outer waters, ωB97M-V/def2-QZVPPD was 2.9 kJ/mol from the main method on average (4.2% of their free energies' mean size). In 189 reactions with no outer waters, ωB97M-V by Psi4 was 0.9 kJ/mol from the main method on average (1.3% of their free energies' mean size).", "runs": "The runs below include those on rival forms, whose warnings needn't apply to the forms that are used."}, "results": [{"model": "with 12 outer waters", "equation": "[Zr(C₄H₃O₆)(OH)(H₂O)₄] ⇌ [Zr(C₄H₃O₆)(OH)₂(H₂O)₂]⁻ + H₂O + H⁺", "known_error": "Against 183 pKa values of complexes and oxoacids that were measured, or follow from measured constants, ωB97M-V's values with 12 outer waters were 1.6 powers of ten off on average (26% of their mean size), with a mean error of −0.3. The other methods' average misses were: PBE0-D3(BJ) 2.2, r²SCAN-D4 2.6, CCSD(T) 2.1 (on 81). Between like-charged cases that differ only in the ion or the ligand, the 1548 changes were off by 55% of their measured mean size, and 90% of the 1221 of a power of ten or more had the right sign. Within one oxidation state, the 563 changes were off by 80% of their measured mean size, and 85% of the 362 of a power of ten or more had the right sign. The check of ωB97M-V, whose marks were 2 powers of ten, 50% and 85%, was missed. For the 50 with this case's charges, the mean error was −1.0, with a standard deviation of 2.2. For the 2 with this ion, the mean error was −2.1. For the 9 with this ligand, the mean error was −1.7, with a standard deviation of 3.1.", "scatter": "Independent searches of one solute's outer waters scatter by about 6 kJ/mol, which here is a standard deviation of about 1.4 in the value.", "pKa": {"ωB97M-V": 4.2, "PBE0-D3(BJ)": 1.3, "r²SCAN-D4": 2.0}, "agreement": "The 3 methods agree in sign, and span 2.9, or 69% of ωB97M-V's value. They share the structures and the model of the water, whose errors aren't in that spread."}, {"model": "with no outer waters", "equation": "[Zr(C₄H₃O₆)(OH)(H₂O)₃] ⇌ [Zr(C₄H₃O₆)(OH)₂(H₂O)₂]⁻ + H⁺", "known_error": "Against 184 pKa values of complexes and oxoacids that were measured, or follow from measured constants, ωB97M-V's values with no outer waters were 3.7 powers of ten off on average (61% of their mean size), with a mean error of −1.6. The other methods' average misses were: PBE0-D3(BJ) 3.7, r²SCAN-D4 3.6, LC-ωPBE-D3(BJ) 3.8, CCSD(T) 4.3 (on 98). Between like-charged cases that differ only in the ion or the ligand, the 1583 changes were off by 91% of their measured mean size, and 87% of the 1256 of a power of ten or more had the right sign. Within one oxidation state, the 564 changes were off by 118% of their measured mean size, and 85% of the 363 of a power of ten or more had the right sign. The check of ωB97M-V, whose marks were 2 powers of ten, 50% and 85%, was missed. For the 51 with this case's charges, the mean error was −1.4, with a standard deviation of 3.9. For the 2 with this ion, the mean error was −3.8. For the 9 with this ligand, the mean error was −3.4, with a standard deviation of 1.5.", "pKa": {"ωB97M-V": 5.7, "PBE0-D3(BJ)": 7.7, "r²SCAN-D4": 5.9, "LC-ωPBE-D3(BJ)": 8.3}, "agreement": "The 4 methods agree in sign, and span 2.6, or 46% of ωB97M-V's value. They share the structures and the model of the water, whose errors aren't in that spread.", "in_another_continuum": {"ωB97M-V in C-PCM": 5.9}}], "free_energy's_parts_kJ_per_mol": {"ωB97M-V energy in a vacuum": 1278.2, "ωB97M-V SMD solvation": -93.2, "the protons' cited hydration": -1112.5, "B3LYP-D4 nuclear motion, with spin and symmetry": -40.0, "total with no outer waters": 32.4, "ωB97M-V change to the model with outer waters": -8.5, "total with 12 outer waters": 24.0}, "species": [{"species": "[Zr(C₄H₃O₆)(OH)(H₂O)₃]", "spin": "singlet", "coordination_number": 7, "shape": "pentagonal bipyramidal", "opposite_each_other": ["OH and carboxyl O of C₄H₃O₆"], "bonds_to_the_centre": [{"donor": "alcohol O of C₄H₃O₆", "B3LYP-D4_lengths_Å": [2.046], "ωB97M-V_bond_orders": [0.73]}, {"donor": "carboxyl O of C₄H₃O₆", "B3LYP-D4_lengths_Å": [2.181, 2.189], "ωB97M-V_bond_orders": [0.49, 0.42]}, {"donor": "OH", "B3LYP-D4_lengths_Å": [1.947], "ωB97M-V_bond_orders": [1.01]}, {"donor": "H₂O", "B3LYP-D4_lengths_Å": [2.3, 2.303, 2.336], "ωB97M-V_bond_orders": [0.33, 0.33, 0.3]}], "ωB97M-V_charges_e": {"Zr": 1.71, "C₄H₃O₆": -1.91, "H₂O, on average": 0.19, "OH": -0.37}, "the_ligands'_movable_protons_are_on": {"alcohol O": 1}, "most_positive_proton": {"on": "O", "ωB97M-V_charge_e": 0.442, "B3LYP-D4_bond_length_Å": 0.972}, "ωB97M-V_levels_eV": {"highest filled": -9.599, "lowest empty": 0.563}, "ωB97M-V_dipole_D": 24.17, "ωB97M-V_SMD_solvation_energy_kJ_per_mol": -274.3, "B3LYP-D4_zero_point_energy_kJ_per_mol": 435.7, "symmetry_number": 1, "searched": {"relaxations by the learned potential": 792, "constitutions ranked by DFT": 96, "forms that DFT began to relax": 19}, "other_forms": [{"form": "[Zr(C₄H₄O₆)(OH)₂(H₂O)₂]", "spin": "singlet", "shape": "octahedral", "donors": {"carboxyl O of C₄H₄O₆": 2, "OH": 2, "H₂O": 2}, "the_ligands'_movable_protons_are_on": {"alcohol O": 2}, "free_energy_above_it_with_no_outer_waters_kJ_per_mol": {"ωB97M-V": 13.5, "PBE0-D3(BJ)": 7.1, "r²SCAN-D4": 6.5, "LC-ωPBE-D3(BJ)": 13.9}}, {"form": "[Zr(C₄H₄O₆)(OH)₂(H₂O)]", "spin": "singlet", "shape": "octahedral", "donors": {"carboxyl O of C₄H₄O₆": 2, "alcohol OH of C₄H₄O₆": 1, "OH": 2, "H₂O": 1}, "the_ligands'_movable_protons_are_on": {"alcohol O, bound to the centre": 1, "alcohol O": 1}, "free_energy_above_it_with_no_outer_waters_kJ_per_mol": {"ωB97M-V": 6.7, "PBE0-D3(BJ)": -0.2, "r²SCAN-D4": 6.4, "LC-ωPBE-D3(BJ)": 0.7}}], "B3LYP-D4_harmonic_wavenumbers_cm⁻¹": "34 47 62 79 94 100 108 128 136 153 156 187 199 208 224 242 247 262 280 283 286 316 326 328 352 371 375 390 393 427 432 520 533 564 577 586 591 628 643 736 765 864 872 971 1044 1114 1134 1192 1288 1302 1315 1318 1376 1430 1540 1546 1578 1642 1676 3004 3055 3666 3736 3739 3739 3812 3820 3822 3888", "B3LYP-D4_atoms_Å": "Zr 0.000 0.000 0.000; O -0.858 1.905 -0.628; C -1.520 2.582 0.262; O -2.125 3.630 0.032; C -1.498 1.911 1.644; O -0.382 1.071 1.700; C -2.781 1.071 1.892; O -3.896 1.905 2.110; C -3.085 0.038 0.790; O -2.092 -0.589 0.262; O -4.268 -0.157 0.488; H -1.462 2.689 2.426; H -2.561 0.475 2.799; O 0.527 -1.361 1.782; O -0.450 -0.063 -2.254; O 0.158 -2.199 -0.774; O 1.883 0.366 -0.330; H -4.654 1.468 1.679; H 0.643 -0.871 2.613; H 1.261 -1.994 1.720; H -1.082 0.598 -2.581; H -0.705 -0.920 -2.635; H 1.050 -2.585 -0.785; H -0.411 -2.855 -0.338; H 2.830 0.473 -0.464", "forms_compared_with_outer_waters": {"about": "Each is from its own search, and as DFT left it. Their free energies are by ωB97M-V and the learned potential's vibrations, and are unsure by about 10 kJ/mol. ", "forms": [{"form": "[Zr(C₄H₃O₆)(OH)(H₂O)₄]", "spin": "singlet", "shape": "dodecahedral", "donors": {"carboxyl O of C₄H₃O₆": 2, "alcohol O of C₄H₃O₆": 1, "H₂O": 4, "OH": 1}, "the_ligands'_movable_protons_are_on": {"alcohol O": 1}, "free_energy_kJ_per_mol": 0}, {"form": "[Zr(C₄H₃O₆)(OH)(H₂O)₃]", "spin": "singlet", "shape": "pentagonal bipyramidal", "donors": {"carboxyl O of C₄H₃O₆": 2, "alcohol O of C₄H₃O₆": 1, "H₂O": 3, "OH": 1}, "the_ligands'_movable_protons_are_on": {"alcohol O": 1}, "free_energy_kJ_per_mol": 0}, {"form": "[Zr(C₄H₄O₆)(OH)₂(H₂O)₂]", "spin": "singlet", "shape": "octahedral", "donors": {"carboxyl O of C₄H₄O₆": 2, "OH": 2, "H₂O": 2}, "the_ligands'_movable_protons_are_on": {"alcohol O": 2}, "free_energy_kJ_per_mol": 40}]}, "its_clusters_with_outer_waters": [{"its_form_in_this_cluster": {"form": "[Zr(C₄H₃O₆)(OH)(H₂O)₄]", "spin": "singlet", "shape": "dodecahedral", "donors": {"carboxyl O of C₄H₃O₆": 2, "alcohol O of C₄H₃O₆": 1, "H₂O": 4, "OH": 1}, "the_ligands'_movable_protons_are_on": {"alcohol O": 1}}, "hydrogen_bonds_given_to_the_outer_waters": 7, "hydrogen_bonds_taken_from_them": 7, "ωB97M-V_charge_on_them_e": 0.07, "B3LYP-D4_bonds_to_the_centre_Å": {"alcohol O of C₄H₃O₆": [2.07], "carboxyl O of C₄H₃O₆": [2.238, 2.24], "OH": [2.105], "H₂O": [2.281, 2.289, 2.294, 2.375]}, "ωB97M-V_chemical_potential_less_that_with_no_outer_waters_kJ_per_mol": -29.4}], "the_first_cluster's_B3LYP-D4_atoms_Å": "Zr 0.000 0.000 0.000; O 1.296 1.397 -1.177; C 0.737 2.146 -2.052; O 1.353 2.884 -2.841; C -0.790 1.994 -2.092; O -1.209 1.433 -0.878; C -1.199 1.054 -3.260; O -1.089 1.700 -4.507; C -0.391 -0.247 -3.235; O -0.125 -0.754 -2.103; O -0.023 -0.747 -4.319; H -1.265 2.974 -2.268; H -2.250 0.772 -3.059; O -1.363 -1.824 -0.147; O 0.464 -1.386 1.872; O 1.876 -1.217 -0.490; O 1.078 1.116 1.422; O -1.702 0.285 1.512; H -0.706 1.051 -5.125; H -1.780 -2.208 0.671; H -0.899 -2.568 -0.590; H 1.310 -1.188 2.300; H 0.424 -2.372 1.785; H 2.249 -1.062 -1.408; H 2.601 -1.024 0.153; H 1.316 1.993 1.084; H -2.445 0.876 1.232; H -1.377 0.623 2.385; O 2.853 -0.914 -2.967; H 2.067 -0.885 -3.539; H 3.260 -0.007 -3.035; O 4.935 1.636 -0.446; H 5.870 1.386 -0.409; H 4.482 1.031 0.188; O -0.381 1.313 3.643; H -0.112 0.638 4.285; H 0.305 1.278 2.920; O -2.374 -3.133 1.984; H -1.528 -3.626 2.058; H -2.416 -2.584 2.782; O 0.612 -3.664 -1.094; H 0.514 -3.640 -2.082; H 1.132 -2.859 -0.881; O 0.196 -4.099 1.610; H 0.324 -4.207 0.643; H 0.807 -4.716 2.038; O 3.883 1.596 -3.015; H 3.060 2.131 -2.957; H 4.269 1.632 -2.107; O 3.527 -0.012 1.284; H 3.897 -0.294 2.133; H 2.677 0.466 1.488; O 0.597 -3.497 -3.827; H 0.403 -2.554 -4.025; H 1.578 -3.565 -3.885; O 3.010 -5.127 -1.287; H 3.564 -4.890 -0.528; H 2.139 -4.708 -1.105; O -3.520 1.922 0.302; H -2.716 1.891 -0.283; H -3.542 2.821 0.664; O 3.406 -3.598 -3.614; H 3.379 -4.110 -2.775; H 3.405 -2.656 -3.343"}, {"species": "[Zr(C₄H₃O₆)(OH)₂(H₂O)₂]⁻", "spin": "singlet", "coordination_number": 7, "shape": "distorted pentagonal bipyramidal", "opposite_each_other": ["H₂O and H₂O"], "bonds_to_the_centre": [{"donor": "alcohol O of C₄H₃O₆", "B3LYP-D4_lengths_Å": [2.058], "ωB97M-V_bond_orders": [0.69]}, {"donor": "carboxyl O of C₄H₃O₆", "B3LYP-D4_lengths_Å": [2.269], "ωB97M-V_bond_orders": [0.38]}, {"donor": "alcohol OH of C₄H₃O₆", "B3LYP-D4_lengths_Å": [2.493], "ωB97M-V_bond_orders": [0.22]}, {"donor": "OH", "B3LYP-D4_lengths_Å": [2.013, 2.029], "ωB97M-V_bond_orders": [0.82, 0.81]}, {"donor": "H₂O", "B3LYP-D4_lengths_Å": [2.287, 2.301], "ωB97M-V_bond_orders": [0.35, 0.33]}], "ωB97M-V_charges_e": {"Zr": 1.71, "C₄H₃O₆": -2.02, "H₂O, on average": 0.14, "OH, on average": -0.48}, "the_ligands'_movable_protons_are_on": {"alcohol O, bound to the centre": 1}, "most_positive_proton": {"on": "O", "ωB97M-V_charge_e": 0.438, "B3LYP-D4_bond_length_Å": 0.971}, "ωB97M-V_levels_eV": {"highest filled": -9.41, "lowest empty": 0.709}, "ωB97M-V_dipole_D": 15.92, "ωB97M-V_SMD_solvation_energy_kJ_per_mol": -367.5, "B3LYP-D4_zero_point_energy_kJ_per_mol": 408.3, "symmetry_number": 1, "searched": {"relaxations by the learned potential": 528, "constitutions ranked by DFT": 64, "forms that DFT began to relax": 18}, "other_forms": [{"form": "[Zr(C₄H₄O₆)(OH)₃]⁻", "spin": "singlet", "shape": "octahedral", "donors": {"carboxyl O of C₄H₄O₆": 2, "alcohol OH of C₄H₄O₆": 1, "OH": 3}, "the_ligands'_movable_protons_are_on": {"alcohol O, bound to the centre": 1, "alcohol O": 1}, "free_energy_above_it_with_no_outer_waters_kJ_per_mol": {"ωB97M-V": -21.4, "PBE0-D3(BJ)": -24.5, "r²SCAN-D4": -15.7, "LC-ωPBE-D3(BJ)": -26.4}}, {"form": "[Zr(C₄H₃O₆)(OH)₂(H₂O)]⁻", "spin": "singlet", "shape": "octahedral", "donors": {"carboxyl O of C₄H₃O₆": 2, "alcohol O of C₄H₃O₆": 1, "OH": 2, "H₂O": 1}, "the_ligands'_movable_protons_are_on": {"alcohol O": 1}, "free_energy_above_it_with_no_outer_waters_kJ_per_mol": {"ωB97M-V": -19.4, "PBE0-D3(BJ)": -21.4, "r²SCAN-D4": -13.9, "LC-ωPBE-D3(BJ)": -23.5}}, {"form": "[Zr(C₄H₄O₆)(OH)₃(H₂O)₂]⁻", "spin": "singlet", "shape": "octahedral", "donors": {"carboxyl O of C₄H₄O₆": 1, "OH": 3, "H₂O": 2}, "the_ligands'_movable_protons_are_on": {"alcohol O": 2}, "free_energy_above_it_with_no_outer_waters_kJ_per_mol": {"ωB97M-V": 2.1, "PBE0-D3(BJ)": -2.4, "r²SCAN-D4": -1.0, "LC-ωPBE-D3(BJ)": 4.7}}], "B3LYP-D4_harmonic_wavenumbers_cm⁻¹": "45 67 88 95 127 136 144 158 163 173 189 203 217 243 254 264 270 295 313 326 338 354 377 383 414 431 464 490 504 525 536 566 574 635 658 670 690 750 801 850 918 936 987 989 1068 1090 1188 1240 1310 1323 1337 1367 1421 1570 1590 1629 1653 2899 3084 3089 3740 3770 3795 3824 3834 3836", "B3LYP-D4_atoms_Å": "Zr 0.000 0.000 0.000; O -0.715 0.138 2.149; C -1.262 1.260 2.464; O -1.643 1.575 3.599; C -1.354 2.238 1.272; O -1.421 1.485 0.094; C -0.038 3.044 1.241; O 0.961 2.027 1.088; C -0.044 4.058 0.077; O -0.754 5.075 0.236; O 0.659 3.797 -0.944; H -2.211 2.919 1.397; H 0.113 3.591 2.185; O -1.194 -1.874 0.597; O 1.127 1.294 -1.512; O 1.731 -0.767 0.683; O -0.404 -0.877 -1.784; H -1.016 -2.732 0.178; H -1.007 -1.622 -1.910; H 2.251 -0.442 1.431; H 0.861 1.118 -2.428; H -1.255 -2.029 1.554; H 0.983 2.282 -1.339; H 1.812 2.406 0.818", "forms_compared_with_outer_waters": {"about": "Each is from its own search, and as DFT left it. Their free energies are by ωB97M-V and the learned potential's vibrations, and are unsure by about 10 kJ/mol. ", "forms": [{"form": "[Zr(C₄H₃O₆)(OH)₂(H₂O)₂]⁻", "spin": "singlet", "shape": "capped trigonal prismatic", "donors": {"carboxyl O of C₄H₃O₆": 1, "alcohol O of C₄H₃O₆": 1, "alcohol OH of C₄H₃O₆": 1, "H₂O": 2, "OH": 2}, "the_ligands'_movable_protons_are_on": {"alcohol O, bound to the centre": 1}, "free_energy_kJ_per_mol": 0}, {"form": "[Zr(C₄H₄O₆)(OH)₃]⁻", "spin": "singlet", "shape": "octahedral", "donors": {"carboxyl O of C₄H₄O₆": 2, "alcohol OH of C₄H₄O₆": 1, "OH": 3}, "the_ligands'_movable_protons_are_on": {"alcohol O, bound to the centre": 1, "alcohol O": 1}, "free_energy_kJ_per_mol": 24}, {"form": "[Zr(C₄H₃O₆)(OH)₂(H₂O)]⁻", "spin": "singlet", "shape": "octahedral", "donors": {"carboxyl O of C₄H₃O₆": 2, "alcohol O of C₄H₃O₆": 1, "OH": 2, "H₂O": 1}, "the_ligands'_movable_protons_are_on": {"alcohol O": 1}, "free_energy_kJ_per_mol": 36}, {"form": "[Zr(C₄H₄O₆)(OH)₃(H₂O)₂]⁻", "spin": "singlet", "shape": "octahedral", "donors": {"carboxyl O of C₄H₄O₆": 1, "OH": 3, "H₂O": 2}, "the_ligands'_movable_protons_are_on": {"alcohol O": 2}, "free_energy_kJ_per_mol": 36}]}, "its_clusters_with_outer_waters": [{"hydrogen_bonds_given_to_the_outer_waters": 4, "hydrogen_bonds_taken_from_them": 9, "ωB97M-V_charge_on_them_e": -0.21, "B3LYP-D4_bonds_to_the_centre_Å": {"alcohol O of C₄H₃O₆": [2.098], "carboxyl O of C₄H₃O₆": [2.211], "alcohol OH of C₄H₃O₆": [2.384], "OH": [2.043, 2.068], "H₂O": [2.246, 2.306]}, "ωB97M-V_chemical_potential_less_that_with_no_outer_waters_kJ_per_mol": -44.9}], "the_first_cluster's_B3LYP-D4_atoms_Å": "Zr 0.000 0.000 0.000; O -1.037 0.167 1.945; C -1.406 1.362 2.273; O -1.776 1.688 3.406; C -1.278 2.364 1.110; O -1.308 1.637 -0.089; C 0.128 2.993 1.223; O 0.987 1.865 1.110; C 0.331 4.028 0.103; O -0.297 5.107 0.220; O 1.095 3.731 -0.863; H -2.060 3.135 1.169; H 0.264 3.497 2.194; O -0.771 -2.038 0.548; O 1.239 1.191 -1.537; O 1.791 -0.751 0.635; O -0.589 -0.777 -1.824; H -0.289 -2.777 0.080; H -1.297 -1.437 -1.814; H 2.558 -0.191 0.816; H 0.818 1.196 -2.436; H -0.711 -2.270 1.518; H 1.256 2.159 -1.257; H 1.969 2.091 1.059; O -1.622 -0.830 4.874; H -2.358 -1.218 4.363; H -1.560 0.070 4.488; O -1.425 5.603 -2.224; H -0.949 5.544 -1.359; H -0.748 5.879 -2.861; O 3.947 0.628 -1.265; H 2.997 0.758 -1.490; H 4.436 1.066 -1.977; O 1.568 -2.301 -2.625; H 2.362 -1.787 -2.416; H 0.815 -1.699 -2.399; O -0.326 1.091 -3.764; H -0.581 0.298 -3.233; H -0.929 1.793 -3.417; O -0.367 -2.815 3.087; H 0.601 -2.879 2.938; H -0.521 -2.093 3.728; O 2.107 -3.094 1.852; H 3.021 -3.198 2.157; H 2.062 -2.193 1.422; O 0.794 -3.958 -0.510; H 1.414 -3.843 0.241; H 1.188 -3.446 -1.255; O 3.578 2.300 0.944; H 3.694 3.202 0.564; H 3.821 1.701 0.200; O -3.354 -1.432 2.602; H -3.273 -2.336 2.263; H -2.568 -0.970 2.249; O 3.605 4.771 -0.357; H 2.719 4.508 -0.694; H 4.183 4.770 -1.134; O -2.006 2.842 -2.428; H -1.785 3.799 -2.387; H -1.749 2.471 -1.546"}], "run_times": ["a search by a learned potential (OrbMol-v2, with a cheap continuum), with single points by B3LYP-D4 in C-PCM water in PySCF (34 atoms): 790 s on 16 vCPUs (AMD EPYC).", "relaxation of the likeliest forms by B3LYP-D4 in C-PCM water, in PySCF, 5 runs (28 to 30 atoms): 598 to 1,473 s each on 16 vCPUs (AMD EPYC, Intel Xeon).", "a search by a learned potential (OrbMol-v2, with a cheap continuum), with single points and forces by B3LYP-D4 in C-PCM water in PySCF, 3 runs (33 to 34 atoms): 878 to 1,065 s each on 16 vCPUs (AMD EPYC, Intel Xeon).", "a search by a learned potential (OrbMol-v2, with a cheap continuum), with single points by B3LYP-D4 in C-PCM water in PySCF (3 atoms): 18 s on 8 vCPUs (AMD EPYC).", "relaxation of the likeliest forms by B3LYP-D4 in C-PCM water, in PySCF (3 atoms): 17 s on 4 vCPUs (AMD EPYC).", "vibrations by B3LYP-D4 in C-PCM water, in PySCF (3 atoms): 5 s on 4 vCPUs (AMD EPYC).", "def2-TZVPD single points in PySCF, in four functionals in SMD water, and in ωB97M-V also in C-PCM and a vacuum, 8 runs (3 to 22 atoms): 11 to 1,222 s each on 4 vCPUs (AMD EPYC, Intel Xeon).", "def2-TZVPD single points in PySCF, in four functionals in SMD water, and in ωB97M-V also in C-PCM and a vacuum, 10 runs (24 to 28 atoms): 592 to 1,147 s each on 8 vCPUs (AMD EPYC, Intel Xeon).", "vibrations by B3LYP-D4 in C-PCM water, in PySCF, 7 runs (21 to 27 atoms): 594 to 1,715 s each on 16 vCPUs (AMD EPYC).", "a search for forms with more bound waters by a learned potential (OrbMol-v2, with a cheap continuum), with single points by B3LYP-D4 in C-PCM water in PySCF, 2 runs (27 to 28 atoms): 87 to 136 s each on 8 vCPUs (AMD EPYC, Intel Xeon).", "a search of outer waters by a learned potential (OrbMol-v2, with a cheap continuum), 7 runs (57 to 64 atoms): 944 to 1,568 s each on 32 vCPUs (AMD EPYC, Intel Xeon).", "relaxation with outer waters by B3LYP-D4 in C-PCM water, in PySCF, 10 runs (60 to 64 atoms): 807 to 3,054 s each on 32 vCPUs (AMD EPYC, Intel Xeon).", "a search of outer waters by a learned potential (OrbMol-v2, with a cheap continuum), with a closed-shell stand-in for the centre, 7 runs (57 to 64 atoms): 1,013 to 2,079 s each on 32 vCPUs (AMD EPYC, Intel Xeon).", "def2-TZVPD single points in PySCF, in three functionals in SMD water, 7 runs (57 to 64 atoms): 1,118 to 1,700 s each on 32 vCPUs (AMD EPYC, Intel Xeon).", "vibrations with outer waters by B3LYP-D4 in C-PCM water, in PySCF, 7 runs (60 to 64 atoms): 3,101 to 4,566 s each on 32 vCPUs (AMD EPYC, Intel Xeon).", "a search by a learned potential (OrbMol-v2, with a cheap continuum and a closed-shell stand-in for the centre), with single points and forces by B3LYP-D4 in C-PCM water in PySCF (33 atoms): 1,159 s on 16 vCPUs (AMD EPYC).", "relaxation with outer waters by B3LYP-D4 in C-PCM water, in PySCF, 4 runs (57 atoms): 1,290 to 2,136 s each on 16 vCPUs (AMD EPYC)."]}